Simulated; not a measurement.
{"formula": "Ca2Pd4ZnSn3", "space_group": "P-4m2", "property": "relaxed structure and formation energy", "method": {"name": "r²SCAN", "program": "dft", "known_error": "On alloys and other crystals with few anions or none in our tests, it missed measured formation enthalpies by 0.05 eV per atom and volumes by 1.5% on average. Its competing phases and elements may have used any of our builds. Put on one zero, their energies agreed within 0.13 meV per atom in nine of ten, but about one magnetic run in fifty ended in another state."}, "notes": ["A learned potential took the relaxation's first steps, and DFT finished it. No distortion of lower symmetry was looked for, except any that an order of spins or orbitals brings, so the crystal may be unstable against one.", "The values with spin–orbit coupling rest on a further run, with no atom moved. All the others leave it out.", "The hull is built from a list of measured and predicted phases of these elements, in the same method. Most of those were relaxed by a learned potential and then loosely by DFT, which in a few left the potential's cell as it was.", "In our tests the cohesive energies of 22 transition metals missed by 0.4 eV per atom on average, and a compound carries its elements' errors in proportion.", "The states at the Fermi level are averaged over about 0.1 eV.", "A label such as Pd1 counts that element's sites, in the structure's order.", "Our list of phases has no other structure of this formula, so none was compared.", "r²SCAN puts grey tin, the reference for Sn, about 0.1 eV per atom too far below white tin, the metal (against the real difference in Mehl et al., arXiv:2010.07168). So a metal's formation energy can be about 0.1 eV too high for each Sn atom, as our fit to measured intermetallics also finds, with a wide scatter. That changes its energy above the hull only where elemental Sn is a competing phase."], "structure": {"cell": {"a": 4.484, "c": 10.686}, "sites": [["Ca", "2g", 0, 0.5, 0.2501], ["Pd", "1a", 0, 0, 0], ["Pd", "1b", 0.5, 0.5, 0], ["Pd", "2g", 0, 0.5, 0.626], ["Zn", "1c", 0.5, 0.5, 0.5], ["Sn", "1d", 0, 0, 0.5], ["Sn", "2g", 0, 0.5, 0.8686]], "relaxed_in": "r²SCAN", "before_relaxation": {"source": "a calculated one from the Alexandria database", "space_group": "P-4m2", "cell": {"a": 4.605, "c": 10.43}, "sites": [["Ca", "2g", 0, 0.5, 0.2465], ["Pd", "1a", 0, 0, 0], ["Pd", "1b", 0.5, 0.5, 0], ["Pd", "2g", 0, 0.5, 0.6215], ["Zn", "1c", 0.5, 0.5, 0.5], ["Sn", "1d", 0, 0, 0.5], ["Sn", "2g", 0, 0.5, 0.8712]]}}, "values": {"formation_energy_eV_per_atom": -0.673, "energy_above_hull_meV_per_atom": 52, "cohesive_energy_eV_per_atom": 3.86, "band_gap_eV": 0.0, "states_at_fermi_level_per_eV_per_atom": 0.45, "unenhanced_sommerfeld_coefficient_mJ_per_K2_per_mol_of_atoms": 1.07, "density_g_per_cm3": 7.17, "volume_Å3_per_atom": 21.49, "magnetic_order": "none", "formation_energy_with_spin_orbit_eV_per_atom": -0.669, "band_gap_with_spin_orbit_eV": 0.0, "states_at_fermi_level_with_spin_orbit_per_eV_per_atom": 0.46, "dimensions_of_bonding": 3, "is_polar": false, "nearest_neighbours_Å": {"Pd–Sn": 2.59, "Pd–Zn": 2.62, "Ca–Sn": 3.42}, "neighbours": {"Ca": "6 Sn (4 at 3.42 and 2 at 3.49 Å), 8 Pd (4 at 3.44 and 4 at 3.49 Å) and 2 Zn at 3.49 Å [1 more Sn at 4.08 Å]", "Pd1 and Pd2": "4 Sn at 2.65 Å, 4 Pd at 3.17 Å and 4 Ca at 3.49 Å", "Pd3": "3 Sn (1 at 2.59 and 2 at 2.62 Å), 2 Zn at 2.62 Å and 4 Ca at 3.44 Å", "Zn": "4 Pd at 2.62 Å, 4 Sn at 3.17 Å and 4 Ca at 3.49 Å [distorted cuboctahedron]", "Sn1": "4 Pd at 2.62 Å, 4 Zn at 3.17 Å and 4 Ca at 3.49 Å", "Sn2": "5 Pd (1 at 2.59 and 4 at 2.65 Å) and 4 Ca at 3.42 Å [1 more Ca at 4.08 Å]"}, "lowest_mixture_of_other_formulas": [{"formula": "CaPdSn", "space_group": "Pnma", "share_of_atoms": 0.6, "formation_energy_eV_per_atom": -0.843, "structure_is_from": "the Materials Project"}, {"formula": "PdSn", "space_group": "Pnma", "share_of_atoms": 0.2, "formation_energy_eV_per_atom": -0.503, "structure_is_from": "the Materials Project"}, {"formula": "PdZn", "space_group": "P4/mmm", "share_of_atoms": 0.2, "formation_energy_eV_per_atom": -0.596, "structure_is_from": "the Materials Project"}], "energy_above_that_mixture_meV_per_atom": 52}, "notes_on_the_results": {"notes": ["The formation energy is relative to fcc Ca, fcc Pd (ferromagnetic in r²SCAN, unlike the real metal; the moments lower that metal by about 10 meV per Pd atom), hcp Zn and grey Sn.", "No lower state came from starting with parallel or opposed spins."]}, "run_times": {"relaxation_and_ground_state": ["The learned potential PET-MAD, first guess at the structure, which DFT may not use (10 atoms): 12 s on 4 vCPUs (Intel Xeon).", "r²SCAN single point, 11 runs: from 14 s (10 atoms, 144 k-points, light settings) to 38 s (20 atoms, 72 k-points, spin-polarised, light settings) on 4 vCPUs (AMD EPYC), summing to 4.3 min.", "r²SCAN single point (20 atoms, 72 k-points, spin-polarised, light settings): 22 s on 16 vCPUs (AMD EPYC).", "r²SCAN relaxation (10 atoms, 192 k-points, 6 steps): 12 s on 16 vCPUs (AMD EPYC).", "r²SCAN single point with band energies (10 atoms, 216 k-points, bands at 121 k-points): 20 s on 16 vCPUs (AMD EPYC).", "r²SCAN single point with density of states (10 atoms, 147 k-points, 1,176-point k-mesh for the density of states): 15 s on 16 vCPUs (AMD EPYC).", "r²SCAN+SOC single point with density of states (10 atoms, 147 k-points, 1,176-point k-mesh for the density of states): 46 s on 16 vCPUs (AMD EPYC).", "Together these used 49 vCPU-minutes."]}}